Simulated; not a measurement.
{"formula": "TmAgSn", "space_group": "P6_3mc", "property": "Bader charges", "method": {"name": "r²SCAN, with Bader's analysis of the density", "program": "our DFT code", "known_error": "In our tests on ten compounds of lanthanides with 4f in the core, our DFT code's charge on the lanthanide was 0.03 to 0.08 e higher than VASP's, and no other element's differed by more."}, "notes": ["A Bader charge is not an oxidation state: in a salt it's usually smaller, and in an alloy it also counts how the atoms share the space.", "Our own script averages the atoms' charges, and gives any maximum of the density on a bond between two like atoms of a non-metal or metalloid to those atoms.", "Electrons between the atoms, as in an electride, count as an atom's unless the density has a maximum there.", "The values leave out spin–orbit coupling.", "The remaining notes are on the crystal's structure and ground state.", "Tm is calculated as trivalent, with its 4f electrons held in the core, so their moment and levels are left out. Its PAW file is pslibrary's, regenerated with an added f projector that was set by agreement with VASP.", "The ground state's values with spin–orbit coupling are our DFT code's without it, plus the changes that VASP finds in r²SCAN, since our DFT code can't add it with our PAW files that hold 4f electrons in the core."], "caution": "The crystal's structure or ground state is in some doubt; see the notes after the results.", "structure": {"cell": {"a": 4.663, "c": 7.334}, "sites": [["Tm", "2a", 0, 0, 0], ["Ag", "2b", "1/3", "2/3", 0.1782], ["Sn", "2b", "1/3", "2/3", 0.7788]], "relaxed_in": "r²SCAN", "starting_structure": "a calculated one from the Materials Project"}, "values": {"mean_charges_e": {"Tm": 1.58, "Ag": -0.8, "Sn": -0.78}, "mean_basin_volumes_Å3": {"Tm": 17.1, "Ag": 23.3, "Sn": 28.7}}, "ground_state": {"method": "r²SCAN", "program": "our DFT code", "energy_above_hull_meV_per_atom": 0, "magnetic_order_without_4f_moments": "none"}, "notes_on_the_results": {"notes": ["The remaining notes are on the crystal's structure and ground state.", "Only estimates put some other structures of this formula higher, so one may still be lower. They rest partly on a stored DFT result in VASP's r²SCAN, shifted by a fit to the scale of our DFT code's r²SCAN, and partly on structures that a learned potential relaxed, and DFT didn't."]}, "run_times": {"this_property": ["Our DFT code, r²SCAN single point with Bader charges (6 atoms, 847 k-points): 19 s on 4 vCPUs (AMD EPYC)."]}}